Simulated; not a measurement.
{"formula": "CuInP2Se6", "space_group": "P-31c", "property": "Seebeck coefficient against doping and temperature", "of": {"carriers": "holes"}, "method": {"name": "Boltzmann equation at a constant relaxation time, on HSE06's bands with spin–orbit coupling, as our own script fitted them to its levels and r²SCAN's", "program": "The DFT code and BoltzTraP2 26.3.1", "known_error": "In our tests on 16 doped crystals with gaps under 1 eV in r²SCAN, it missed 66 measured coefficients by 20 μV/K in the median, and nine in ten by under 70."}, "notes": ["BoltzTraP2 interpolated the bands from 62 k-points that symmetry leaves distinct, and misses further points near the edges by about 4 meV.", "Each mass is that of one parabolic band with as many holes and the same conductivity or Seebeck coefficient.", "The values without an axis are for grains of all orientations side by side.", "While one sign of carrier conducts, the coefficient depends on how the relaxation time changes with energy, and not on its length. The second set of values has scattering in proportion to the density of states, which in doped crystals missed measurements by more, nearly always falling short, and sometimes had the wrong sign.", "Doping only moves the Fermi level in the static crystal's bands, which is crude at 10²¹ per cm³. Phonon drag and polarons are left out, and whether the crystal can be so doped or so heated isn't calculated.", "The remaining notes are on the crystal's structure and ground state.", "A real form can lie above another if it is made at high pressure or temperature. DFT can also misrank two forms, as r²SCAN puts rutile above anatase, and hcp Co above bcc.", "r²SCAN+rVV10 puts Cu's and Ag's filled d levels too high, so such a compound's gap is typically 0.6 to 1.1 eV too narrow, and can close."], "caution": "Some of these results are doubtful; see the notes after them.", "structure": {"cell": {"a": 6.369, "c": 13.322}, "sites": [["Cu", "2c", "1/3", "2/3", 0.25], ["In", "2a", 0, 0, 0.25], ["P", "4f", "1/3", "2/3", 0.6657], ["Se", "12i", 0.0064, 0.3474, 0.1225]], "relaxed_in": "r²SCAN+rVV10", "starting_structure": "a calculated one from the Materials Project"}, "values": {"net_doping_per_cm3": [1e+18, 1e+19, 1e+20, 1e+21], "seebeck_coefficient_microvolt_per_K": {"300 K": [674, 477, 289, 113], "600 K": [758, 560, 362, 169], "900 K": [725, 595, 397, 200]}, "seebeck_coefficient_with_scattering_by_density_of_states_microvolt_per_K": {"300 K": [506, 310, 133, 51], "600 K": [659, 461, 268, 109], "900 K": [-474, 486, 336, 156]}, "seebeck_coefficient_by_axis_microvolt_per_K": {"a": {"300 K": [665, 468, 281, 111], "600 K": [758, 560, 362, 172], "900 K": [715, 598, 400, 205]}, "c": {"300 K": [694, 497, 306, 118], "600 K": [758, 560, 362, 163], "900 K": [745, 589, 391, 192]}}, "conductivity_over_relaxation_time_1e18_per_ohm_m_s": {"300 K": [0.015, 0.15, 1.4, 11], "600 K": [0.0099, 0.099, 0.97, 8.5], "900 K": [0.0079, 0.076, 0.75, 6.8]}, "conductivity_over_relaxation_time_by_axis_1e18_per_ohm_m_s": {"a": {"300 K": [0.016, 0.15, 1.5, 11], "600 K": [0.0098, 0.098, 0.96, 8.3], "900 K": [0.0079, 0.075, 0.74, 6.8]}, "c": {"300 K": [0.015, 0.14, 1.4, 12], "600 K": [0.01, 0.1, 1.0, 8.8], "900 K": [0.0078, 0.076, 0.75, 6.8]}}, "undoped_seebeck_coefficient_microvolt_per_K": {"900 K": -606}, "undoped_seebeck_coefficient_with_scattering_by_density_of_states_microvolt_per_K": {"900 K": -628}, "undoped_seebeck_coefficient_by_axis_microvolt_per_K": {"a": {"900 K": -622}, "c": {"900 K": -548}}, "undoped_conductivity_over_relaxation_time_1e18_per_ohm_m_s": {"900 K": 0.0064}, "undoped_conductivity_over_relaxation_time_by_axis_1e18_per_ohm_m_s": {"a": {"900 K": 0.0075}, "c": {"900 K": 0.0041}}, "undoped_carriers_of_each_sign_per_cm3": {"900 K": 5.2e+16}, "fermi_level_below_the_valence_band_top_eV": {"300 K": [-0.12, -0.06, 0.0, 0.08], "600 K": [-0.33, -0.21, -0.09, 0.05], "900 K": [-0.55, -0.37, -0.19, 0.0]}, "conductivity_mass_in_electron_masses": {"300 K": [1.8, 1.9, 2.0, 2.5], "600 K": [2.8, 2.9, 2.9, 3.3], "900 K": [3.7, 3.7, 3.8, 4.1]}, "seebeck_mass_in_electron_masses": {"300 K": [4.1, 4.1, 4.3, 4.2], "600 K": [3.9, 3.9, 3.9, 3.6], "900 K": [3.4, 3.4, 3.4, 3.2]}, "highest_power_factor_over_relaxation_time_1e10_W_per_m_K2_s": {"300 K": 18, "600 K": 24, "900 K": 27}, "doping_at_that_power_factor_per_cm3": {"300 K": 5e+20, "600 K": 8e+20, "900 K": 1e+21}, "seebeck_coefficient_at_that_power_factor_microvolt_per_K": {"300 K": 172, "600 K": 188, "900 K": 200}, "gap_of_these_bands_eV": 1.22}, "ground_state": {"method": "r²SCAN+rVV10", "program": "dft", "energy_above_hull_meV_per_atom": 13, "magnetic_order": "none"}, "notes_on_the_results": {"notes": ["The bands are r²SCAN's, corrected by a fit to HSE06's own levels at 46 k-points. Near the edges the fit misses a point that is left out of it by about 15 meV, on average.", "The bands have a gap of 1.22 eV, against a gap of 0.53 eV in r²SCAN with spin–orbit coupling.", "Within 0.3 eV of their top, the valence bands have maxima at Γ (one valley), at H (2 valleys, 0.04 eV lower), at a point near k = (0.67, −0.33, 0.08) (2 valleys, 0.08 eV lower) and at Γ (one valley, 0.12 eV lower). Here k is in the reciprocal axes of the conventional cell. Near the valence band's top the fit misses one of HSE06's own levels by 65 meV, so a valley there may be only the fit's, and the holes' masses and coefficients may be well off. Valleys with a barrier of under 15 meV between them count as one.", "The undoped crystal's own electrons and holes change the coefficient by 10 μV/K or more up to 10¹⁸ per cm³ at 900 K, and the second set's often at heavier doping and lower temperature too. Those values hang on the gap, and on giving electrons and holes the same relaxation time.", "The undoped values hang on the gap, and the coefficient above all on the assumption that electrons and holes have the same relaxation time. At 900 K they hold only for a perfect crystal, since a real one's defects can outnumber so few carriers. At 300 and 600 K the gap is too wide for the sums to give them.", "The highest power factor is sought among the dopings of 10¹⁷ to 10²¹ per cm³ that give the coefficient the carriers' own sign, and leave the Fermi level within 0.5 eV of the gap. At 900 K it is still rising at one of those limits.", "The remaining notes are on the crystal's structure and ground state.", "The crystal lies 13 meV per atom above another structure of this formula, one from our own calculations in space group P31c."]}, "run_times": {"this_property": ["r²SCAN single point, 2 runs (20 atoms): 15 s (32 k-points) and 24 s (108 k-points) on 4 vCPUs (AMD EPYC).", "r²SCAN single point with band energies, 3 runs (20 atoms, 75 k-points): from 6 s (bands at 12 k-points) to 17 s (bands at 53 k-points) on 16 vCPUs (AMD EPYC), summing to 37 s.", "r²SCAN+SOC single point with band energies, 6 runs (20 atoms, 48 k-points): from 21 s (bands at 6 k-points) to 50 s (bands at 32 k-points) on 16 vCPUs (AMD EPYC), summing to 3.3 min.", "Gaussian-process model of a hybrid's correction to the bands, 4 runs: 1 s each on 4 vCPUs (AMD EPYC), summing to 4 s.", "HSE06+SOC single point with band energies, 7 runs (20 atoms, 12 k-points, bands at 6 k-points, light settings): 1.9 to 2.9 min each on 32 vCPUs (AMD EPYC), summing to 18 min.", "BoltzTraP2, band interpolation and Boltzmann transport (20 atoms, 10 bands, 62 irreducible k-points): 5 s on 4 vCPUs (AMD EPYC).", "BoltzTraP2, band interpolation and search for valleys (20 atoms, 10 bands, 62 irreducible k-points): 2 s on 4 vCPUs (AMD EPYC).", "Together these used 11 vCPU-hours."]}}